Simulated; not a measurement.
{"formula": "Zr4CoIr", "space_group": "I422", "property": "electric field gradients and quadrupole couplings", "method": {"name": "r²SCAN", "program": "dft", "known_error": "These runs use the DFT code's usual PAW data, as the ground state did."}, "notes": ["The gradients are for atoms at rest. Vzz is the tensor's principal value of largest size. A coupling is the size of eQVzz/h, for the isotope's tabulated quadrupole moment Q (Stone, IAEA, INDC(NDS)-0833, 2021).", "Spin–orbit coupling is left out, which can move the gradients at and beside Ir. In our tests it moved some heavy elements' by next to nothing, and Bi's in Bi₂Se₃ by over half.", "The remaining notes are on the crystal's structure and ground state.", "r²SCAN puts the magnetic metals Cr, Fe and Co too low in energy beside many of their compounds, so one that has been made can seem unstable, most of all where that element is among its competing phases.", "r²SCAN can give a metal moments that are too large, or that the real one lacks, and can choose the wrong order."], "caution": "Some of these results are doubtful; see the notes after them.", "values": {"sites": {"Zr": {"Vzz_1e21_V_per_m2": 9.59, "asymmetry": 0.88, "isotope": "91Zr", "quadrupole_coupling_size_MHz": 40.8, "highest_NQR_line_MHz": 11.0}, "Co": {"Vzz_1e21_V_per_m2": -3.59, "asymmetry": 0.12, "isotope": "59Co", "quadrupole_coupling_size_MHz": 36.5, "highest_NQR_line_MHz": 7.8}, "Ir": {"Vzz_1e21_V_per_m2": -17.3, "asymmetry": 0.02, "Vzz_axis": "along c (towards a neighbouring Co)", "isotope": "191Ir", "quadrupole_coupling_size_MHz": 341, "highest_NQR_line_MHz": 171}}}, "structure": {"cell": {"a": 6.438, "c": 5.651}, "sites": [["Zr", "8j", 0.173, 0.673, 0.25], ["Co", "2a", 0, 0, 0], ["Ir", "2b", 0, 0, 0.5]], "relaxed_in": "r²SCAN", "starting_structure": "a calculated one from the Alexandria database"}, "ground_state": {"method": "r²SCAN", "program": "dft", "energy_above_hull_meV_per_atom": 43, "magnetic_order": "antiferromagnetic"}, "notes_on_the_results": {"notes": ["By Löwdin's projections in the DFT code, Ir's d orbitals hold 7.99 electrons, and dxy + dx²−y² − (dxz + dyz)/2 − dz² is +0.03, with z along the axis of Vzz. These counts move charge from anions to cations, so they compare only between sites with like neighbours, and to about 0.03 electron. A positive imbalance makes Vzz more positive, but uneven p orbitals, which aren't counted, often outweigh it.", "The gradient at Ir is less sure than the known error says.", "At Zr and Co, a coarser mesh of k-points may change the gradient by up to a quarter, or by 0.04 × 10²¹ V/m² where it is small.", "The gradients are those of the magnetic state, whose order, uneven filling of the orbitals or slight distortion can give a site a gradient or an asymmetry that the structure's symmetry forbids. Where it makes a site's atoms differ, the largest is given. Vzz runs from +9.01 to +9.59 at Zr. An NQR line leaves out the hyperfine field of that order, which would split it.", "Where the asymmetry is near 1, Vzz's sign and axis say little."]}, "run_times": {"this_property": ["r²SCAN single point with electric field gradients (24 atoms, 432 k-points, spin-polarised): 3.8 min on 16 vCPUs (Intel Xeon).", "r²SCAN single point with electric field gradients on a coarser k-mesh as a check (24 atoms, 192 k-points, spin-polarised): 2.8 min on 16 vCPUs (Intel Xeon).", "r²SCAN single point (24 atoms, 192 k-points, spin-polarised): 2.0 min on 16 vCPUs (AMD EPYC).", "Together these used 2.3 vCPU-hours."]}}